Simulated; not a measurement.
{"formula": "La4Pd2Cu5", "space_group": "P2/m", "property": "relaxed structure and formation energy", "method": {"name": "r²SCAN", "program": "dft", "known_error": "On alloys and other crystals with few anions or none in our tests, it missed measured formation enthalpies by 0.05 eV per atom and volumes by 1.5% on average. Its competing phases and elements may have used any of our builds. Put on one zero, their energies agreed within 0.13 meV per atom in nine of ten, but about one magnetic run in fifty ended in another state."}, "notes": ["The hull is built from a list of measured and predicted phases of these elements, in the same method. Most of those were relaxed by a learned potential and then loosely by DFT, which in a few left the potential's cell as it was.", "In our tests the cohesive energies of 22 transition metals missed by 0.4 eV per atom on average, and a compound carries its elements' errors in proportion.", "The states at the Fermi level are averaged over about 0.1 eV.", "A label such as La1 counts that element's sites, in the structure's order.", "The formation energy is relative to double hcp La, fcc Pd (ferromagnetic in r²SCAN, unlike the real metal; the moments lower that metal by about 10 meV per Pd atom) and fcc Cu.", "Our list of phases has no other structure of this formula, so none was compared."], "values": {"formation_energy_eV_per_atom": -0.309, "energy_above_hull_meV_per_atom": 111, "cohesive_energy_eV_per_atom": 4.25, "band_gap_eV": 0.0, "states_at_fermi_level_per_eV_per_atom": 0.63, "unenhanced_sommerfeld_coefficient_mJ_per_K2_per_mol_of_atoms": 1.49, "density_g_per_cm3": 7.36, "volume_Å3_per_atom": 22.27, "magnetic_order": "none", "dimensions_of_bonding": 3, "is_polar": false, "nearest_neighbours_Å": {"Cu–Cu": 2.37, "Pd–Cu": 2.54, "La–Cu": 2.95, "La–Pd": 3.0}, "neighbours": {"La1": "4 Pd (2 at 3.06 and 2 at 3.37 Å), 6 Cu (2 at 3.09, 2 at 3.19 and 2 at 3.24 Å) and 6 La at 3.99 to 4.27 Å [2 more Cu at 4.01 Å]", "La2": "8 Cu at 2.95 to 3.35 Å, 2 Pd at 3.00 Å and 6 La at 3.99 to 4.17 Å", "Pd": "2 Cu at 2.54 and 2.55 Å, 1 Pd at 2.68 Å and 6 La (2 at 3.00, 2 at 3.06 and 2 at 3.37 Å)", "Cu1": "4 Cu (2 at 2.71 and 2 at 3.29 Å, the nearest two 180° apart) and 4 La at 3.06 Å", "Cu2": "2 Cu at 2.37 and 3.29 Å, 1 Pd at 2.54 Å and 6 La (2 at 3.04, 2 at 3.09 and 2 at 3.24 Å)", "Cu3": "1 Pd at 2.55 Å, 2 Cu at 2.62 and 2.71 Å and 6 La (2 at 2.95, 2 at 3.19 and 2 at 3.35 Å)"}, "lowest_mixture_of_other_formulas": [{"formula": "LaCu2", "space_group": "P6/mmm", "share_of_atoms": 0.455, "formation_energy_eV_per_atom": -0.195, "structure_is_from": "the Materials Project"}, {"formula": "LaPd", "space_group": "Cmcm", "share_of_atoms": 0.364, "formation_energy_eV_per_atom": -0.844, "structure_is_from": "the Materials Project"}, {"formula": "LaCu5", "space_group": "P6/mmm", "share_of_atoms": 0.182, "formation_energy_eV_per_atom": -0.137, "structure_is_from": "the Materials Project"}], "energy_above_that_mixture_meV_per_atom": 111}, "structure": {"cell": {"a": 7.197, "b": 4.002, "c": 8.518, "beta": 86.95}, "sites": [["La", "2m", 0.2424, 0, 0.636], ["La", "2m", 0.2623, 0, 0.1459], ["Pd", "2n", 0.4373, 0.5, 0.355], ["Cu", "1b", 0, 0.5, 0], ["Cu", "2n", 0.0834, 0.5, 0.3761], ["Cu", "2n", 0.3649, 0.5, 0.9026]], "relaxed_in": "r²SCAN", "before_relaxation": {"source": "a guess, made by putting other elements into a known structure and scaling its cell", "space_group": "P2/m", "cell": {"a": 7.428, "b": 3.813, "c": 8.714, "beta": 91.89}, "sites": [["La", "2m", 0.2497, 0, 0.6038], ["La", "2m", 0.2852, 0, 0.1406], ["Pd", "2n", 0.4289, 0.5, 0.3615], ["Cu", "1b", 0, 0.5, 0], ["Cu", "2n", 0.0642, 0.5, 0.3462], ["Cu", "2n", 0.3524, 0.5, 0.8769]]}}, "notes_on_the_results": {"notes": ["DFT reaches this structure both by itself and after a learned potential has taken the relaxation's first steps. No distortion of lower symmetry was looked for, except any that an order of spins or orbitals brings, so the crystal may be unstable against one.", "No lower state came from starting with parallel or opposed spins."]}, "run_times": {"relaxation_and_ground_state": ["The learned potential PET-MAD, first guess at the structure, which DFT may not use (11 atoms): 18 s on 4 vCPUs (AMD EPYC).", "r²SCAN single point, 5 runs (11 atoms): from 27 s (36 k-points, spin-polarised) to 44 s (40 k-points, spin-polarised) on 4 vCPUs (Intel Xeon), summing to 2.7 min.", "r²SCAN single point, 9 runs: from 7 s to 29 s (both of those: 11 atoms, 140 k-points, spin-polarised, light settings) on 16 vCPUs, summing to 2.8 min.", "r²SCAN relaxation, 3 runs (11 atoms): from 5 s (60 k-points, 3 steps) to 30 s (168 k-points, 5 steps) on 16 vCPUs, summing to 47 s.", "r²SCAN single point with band energies (11 atoms, 192 k-points, bands at 270 k-points): 26 s on 16 vCPUs (Intel Xeon).", "Together these used 76 vCPU-minutes."]}}